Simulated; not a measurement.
{"formula": "Yb6IrO12", "space_group": "R-3", "property": "Bader charges", "method": {"name": "r²SCAN, with Bader's analysis of the density", "program": "our DFT code", "known_error": "In our tests on over 100 crystals, our DFT code's and VASP's mean charges of an element differed by 0.01 e in the median, and by about 0.3 e at most, in perchlorates, where our DFT code's match a calculation with all the electrons."}, "notes": ["Sites are numbered by element in the order of the structure's list, and are given only where an element's atoms differ by 0.05 e or more.", "A Bader charge is not an oxidation state: in a salt it's usually smaller, and in an alloy it also counts how the atoms share the space.", "Our own script averages the atoms' charges, and gives any maximum of the density on a bond between two like atoms of a non-metal or metalloid to those atoms.", "The values leave out spin–orbit coupling.", "The remaining notes are on the crystal's structure and ground state.", "r²SCAN binds trivalent Yb too weakly, by about 0.6 eV for each Yb atom beyond its usual error, and divalent YbCl₂ by 0.4, in our tests against measurement. It also puts Yb's filled 4f levels too high, which narrows the gap of a compound of divalent Yb or closes it.", "The ground state's two gaps alone don't show whether spin–orbit coupling has inverted the bands.", "Beside the open 4f shell of trivalent Ce, Eu or Yb, the gap in r²SCAN usually opens at the 4f levels, and was 4 to 8 times too narrow in our tests on five oxides.", "With spin–orbit coupling a gap in r²SCAN is usually too narrow, unless the bands are inverted, so it needn't be nearer the real one than the gap without.", "The magnetic orders were compared without spin–orbit coupling, which is strong on Ir, and can change which is lowest.", "r²SCAN can choose the wrong magnetic order, or give one to a crystal that really has none."], "values": {"mean_charges_e": {"Yb": 2.15, "Ir": 2.27, "O": -1.27}, "charges_of_unlike_sites_e": {"O1": -1.37, "O2": -1.17}, "mean_basin_volumes_Å3": {"Yb": 12.1, "Ir": 11.0, "O": 13.3}}, "structure": {"cell": {"a": 9.592, "c": 9.156}, "sites": [["Yb", "18f", 0.0433, 0.2553, 0.6464], ["Ir", "3a", 0, 0, 0], ["O", "18f", 0.0322, 0.2231, 0.4], ["O", "18f", 0.0417, 0.1898, 0.8887]], "relaxed_in": "r²SCAN", "starting_structure": "a guess, made by putting other elements into another crystal's structure, and relaxing or resizing it with learned potentials"}, "ground_state": {"method": "r²SCAN", "program": "our DFT code", "energy_above_hull_meV_per_atom": 0, "magnetic_order": "ferromagnetic"}, "run_times": {"this_property": ["Our DFT code, r²SCAN single point with Bader charges (19 atoms, 192 k-points, spin-polarised): 59 s on 16 vCPUs (Intel Xeon)."]}}